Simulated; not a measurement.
{"formula": "ZnP2O6", "space_group": "C2/c", "property": "point defect", "of": {"defect": "Cl on O's site", "site": ["O", "8f", 0.1495, 0.2571, 0.191]}, "method": {"name": "r²SCAN supercell at one k-point, searched from several starting structures in PBEsol, corrected for its size, and set against HSE06's band edges", "program": "VASP 6.6.1, with our DFT code for the band edges and the permittivity, and pydefect 0.10.1 for the correction"}, "notes": ["The remaining notes are on the crystal's structure and ground state.", "The gap in r²SCAN is typically 20 to 30% too narrow, by our tests."], "caution": "Some of these results are doubtful; see the notes after them.", "values": {"host_band_gap_eV": 7.08, "stable_charges": [1, -1], "transition_levels": [{"charges": "+1/-1", "above_valence_band_eV": 4.82, "below_conduction_band_eV": 2.26}], "formation_energy_with_fermi_level_at_valence_band_top_eV": {"+1": -1.91, "0": 3.15, "-1": 7.73}, "formation_energy_with_fermi_level_in_mid_gap_eV": 1.63, "growth_for_these_energies": {"favours_the_defect": "most", "chemical_potentials_from_elements_at_0_K_eV": {"Cl": -1.2, "O": -3.04}, "in_equilibrium_with": ["Cl₂ gas at 1000 K and 1 bar", "elemental P", "solid ZnCl₂ from the Materials Project"]}, "capture_of_a_carrier": {"charge_before": -1, "captures": "hole", "zero_phonon_line_eV": 4.57, "relaxation_energy_eV": 1.67, "mean_phonon_energy_meV": 59, "huang_rhys_factor": 28.4, "classical_barrier_to_nonradiative_capture_eV": 1.26, "emission_peak_if_radiative_eV": 2.9, "emission_width_at_300_K_eV": 0.82}}, "structure": {"cell": {"a": 9.752, "b": 8.874, "c": 4.982, "beta": 108.44}, "sites": [["Zn", "4e", 0, 0.117, 0.25], ["P", "8f", 0.2132, 0.4101, 0.241], ["O", "8f", 0.125, 0.0734, 0.6578], ["O", "8f", 0.148, 0.494, 0.4584], ["O", "8f", 0.1495, 0.2571, 0.191]], "relaxed_in": "r²SCAN", "starting_structure": "a measured one from the Crystallography Open Database"}, "ground_state": {"method": "r²SCAN", "program": "our DFT code", "energy_above_hull_meV_per_atom": 0, "magnetic_order": "none"}, "notes_on_the_results": {"notes": ["Charges from +1 to −1 were calculated, in a supercell of 72 atoms whose images lie 9.8 Å apart. There, at one mean-value k-point, away from Γ, VASP relaxed 13 defect structures with PBEsol, and then, with r²SCAN, the best at each charge that the defect held. A relaxation stops, often at its first step in the second functional, once it is predicted to gain under 4 meV more in the first or 8 meV in the second, and that gain is counted. One that runs out of steps may have up to 50 meV left. The size correction (after Kumagai and Oba) uses a static permittivity of 5.6 to 7.5 by axis. Of three sites it is on the one that is lowest at a charge of +1, by 0.18 and 1.28 eV in PBEsol. Its other charges were started only there, and on another site its levels may differ.", "Aligned by the mean electrostatic potential, HSE06's valence-band top lies 0.98 eV below r²SCAN's, and its conduction-band bottom 0.42 eV above r²SCAN's, whose gap is 5.68 eV with the supercell's settings. Unless it is said below, a deep level stays put while those edges move, so its depth changes by that edge's shift.", "The level (+1/−1) takes more than one electron at once (negative U), and there the charge 0 lies 0.25 eV higher.", "At a charge of +1, it has 1 P at 1.96 Å and 1 Zn at 2.48 Å, where O had 1 P at 1.48 Å and 1 Zn at 2.01 Å, and lies 0.6 Å off the site. At a charge of −1, it has 1 Zn at 2.21 Å, 1 P at 2.60 Å and 1 O at 2.65 Å, where O had 1 P at 1.48 Å and 1 Zn at 2.01 Å, and lies 1.6 Å off the site.", "At a charge of −1 the defect can capture a hole from the valence-band top, which frees 4.57 eV. The atoms then move, by 3.7 amu^½ Å in mass-weighted distance, and give 1.67 eV to phonons, so the emission peaks at 2.90 eV. Of that relaxation, 0.42 eV is the correction for the cell's size, mostly for the ions' polarisation beyond it. The motion and its forces are only those within the cell. By the forces that set off that motion, the phonons' mean energy is 59 meV, and so the Huang–Rhys factor is 28. That makes the band 0.74 eV wide at half its height in the cold, and 0.82 eV at 300 K. The two states' parabolas cross 1.3 eV up, which is the classical barrier to capture without light. Any error in HSE06's gap passes into these energies. This capture is at the level (0/−1), 4.57 eV above the valence-band top and 2.51 eV below the conduction-band bottom. That isn't among the levels above, since the state at a charge of 0 misses being stable by 0.25 eV where it comes nearest. In that state, with one unpaired electron and 86% of the atoms' spin on one P, one Cl and one O, it has 1 P at 2.29 Å, 1 Zn at 2.30 Å and 3 O at 2.65 to 2.78 Å, where O had 1 P at 1.48 Å, 1 Zn at 2.01 Å and 1 O at 2.49 Å, and lies 1.2 Å off the site. Stiff modes rule the phonons' mean energy, so the Huang–Rhys factor is a lower bound. The hole is taken from its band's edge, though by this method it first traps itself in this crystal, by 0.80 eV, which would lower the zero-phonon line by as much. In our tests in GaN, this method's emission peaks were 0.15 to 0.9 eV too low.", "Cl₂ and O₂ are taken as no richer than at 1000 K and 1 bar, and all else is at 0 K. With the Fermi level less than 1.91 eV above the valence-band top its energy is below zero, so it would form until it had pushed the Fermi level back.", "Only the nearest neighbours are listed, so longer bonds may be left out. HSE06 often makes so wide a gap too narrow, by a few tenths of an eV or, in the widest, by over 2 eV, so levels may lie further from one edge or both than is given, and one just inside the true gap may be missed. The edges' error also passes into the formation energies of charged states, and of those with a shallow or localised carrier."], "on_the_method": {"known_error": "Twenty donors' levels were 0.15 eV from measured ones on average, but the seven deeper than 0.1 eV were 0.4 off and the worst 1.4; formation energies were 0.5 eV off for Schottky and Frenkel pairs, nearly all in halides, and a like calculation of neutral oxygen vacancies was 0.8 eV off."}}, "run_times": {"this_property": ["Our DFT code, r²SCAN single point (18 atoms, 48 k-points): 9 s on 4 vCPUs (AMD EPYC).", "Our DFT code, HSE06 single point with band energies (18 atoms, 30 k-points, bands at 3 k-points): 57 s on 16 vCPUs (AMD EPYC).", "Our DFT code, r²SCAN single point with band energies (18 atoms, 90 k-points, bands at 4 k-points): 16 s on 4 vCPUs (AMD EPYC).", "Our DFT code, r²SCAN DFPT Γ-point phonons, permittivity and Born charges with their ground state (18 atoms, 48 k-points, further k-points of its own for the field's response): 29 s on 16 vCPUs (AMD EPYC).", "pydefect, finite-size charge corrections, 13 runs: 2 to 3 s each on 4 vCPUs (AMD EPYC), summing to 27 s.", "Its runs, timed or not, include those on the perfect crystal, and any on an element, but not those behind its hull of competing phases."]}}